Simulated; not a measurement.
{"film": "amorphous In–Zn oxide (In:Zn = 5:1)", "defect": "one added H", "method": "Plane-wave PAW DFT in VASP 6.6.1, with the potentials In_d, Ga_d_GW, Zn, O and H, at 450 eV, in a periodic amorphous cell of about 72 metal atoms, made self-consistent at the one k-point (¼, ¼, ¼). Each run begins with a rough one in PBEsol, which in a charged cell gives a BRMIX warning, as it starts from neutral atoms. Every run is a single point at a structure that r²SCAN relaxed in our DFT code, in a cell that a learned potential had quenched. A defect's structure is a minimum from a search about one site. It needn't be the lowest there, nor its charge the stable one. The cell has one defect for about 100 O, and a uniform background cancels any charge. Its O are matched to the perfect film's by the least movement, which also names any vacant site, and a distance from the defect is from the nearest of that site and its H. r²SCAN and LAK are meta-GGAs, and HSE06 is a screened hybrid. A shift is a core electron's binding energy, as XPS sees it, less its element's mean in the perfect cell. An initial-state shift has no hole, and is that of the depth of r²SCAN's 1s level, for the metals too. A shift with the hole comes from the cost in total energy of taking an electron from one atom's O 1s, In 3d, Ga 2p or Zn 2p shell and out of the cell, while the valence electrons relax, without spin, and the atoms and the other core electrons are held. That cost less the 1s level's depth is set against its mean over eight O, or two atoms of that metal, drawn at random from the perfect cell, and the difference is added to the initial-state shift. A defect's cell is aligned with the perfect one on the levels of the half of the atoms that lie furthest from the defect. The atoms described are any hydroxyl's O, the nearest metal to any H on metal and, where electrons are trapped, the nearby metal or pair of metals whose spheres gain most s electrons in r²SCAN. Beside an H, those must also match the metals that hold the electrons in our DFT code. If that leaves no O or no metal, the most changed one is added, which is that within 4 Å whose 1s level the defect moves most, up or down. In, Ga and Zn count as bonded to O within 2.65, 2.35 and 2.5 Å, and to H within 2.45, 2.2 and 2.25, and H to O within 1.3.", "film's_making": "The film is modelled by 7 cubic, periodic and stoichiometric cells of 174 atoms, with no surface and no hydrogen of their own. A learned potential cooled each from a melt, at 30 K/ps from 1,900 to 700 K, at no pressure. Most compositions were cooled more slowly, but those like this one then tend to crystallise. 1 more of this film's cells was dropped for beginning to crystallise. r²SCAN relaxed the cells to zero pressure, though a cube keeps a shear stress of about 1 GPa, and aged them: it put a vacancy (neutral, and +2) or a proton at each O, or a hydride beside each metal atom, relaxed, undid that and relaxed again, and kept any form that was over 0.04 eV lower with no O–O or metal–metal bond. A wider search can still find lower ones. A sputtered or ALD film isn't made so, and its structure may differ.", "known_errors": "An initial-state shift can have the wrong sign beside a defect: in our first 450 or so defects, r²SCAN's hole added 0.4 to 1.0 eV at a hydroxyl, and took 0.3 to 1.0 eV from a metal with trapped electrons, 0.2 ± 0.1 from a hydride's metal and 0.1 ± 0.2 from an O beside a vacancy. Beside a charged defect that was alone, with no free carriers, the shifts would be roughly 0.2 eV higher for each positive charge and lower for each negative one, which can be 100% of them, and that isn't added. The few drawn atoms leave the zero of the shifts with a hole unsure by about 0.04 eV, or 8% of a shift of 0.5 eV. In five defects' cells, a cutoff of 600 eV or four k-points moved r²SCAN's shifts by at most 0.01 eV, or 2% of their mean size. Between gases, such shifts were within about 5% of those of PySCF with all electrons, though each metal had only two or three gases. No larger cell was tried, and no second code has repeated a film.", "lab_check": "Against hydroxyls' measured O 1s shifts in eight crystalline hydroxides and oxyhydroxides, r²SCAN's were 14% (0.16 eV) off on average, mostly too small, which passes our bar of 25%. LAK's and HSE06's were 12% off. In amorphous InGaZnO₄, ZnGa₂O₄ and ZnAl₂O₄, seven separations of O 1s from a metal's line, less the same in that metal's own oxide, were 92% (0.23 eV) off in r²SCAN, which misses that bar, though the sources themselves scatter by 0.1 to 0.3 eV. The shifts of metal–metal bonds in GaSe and InSe had the right sign and were 33% too small, but are too few for a test. No shift at a vacancy or a hydride was checked.", "series": "XPS shifts: added H atoms in amorphous In–Zn oxide (In:Zn = 5:1)", "cell": {"name": "cell 3, site 94", "atoms_with_no_defect": "In60 Zn12 O102", "side_Å": 13.24, "film's_density_g/cm³": 6.63}, "charge": "+1", "hydrogen_is": "a hydroxyl", "atoms_within_4_Å_of_the_defect_or_described_below,_by_their_numbers_in_this_cell,_xyz_in_Å": "H 174: 0.00 0.00 0.00; O 105: -0.84 -0.34 -0.33; O 134: 1.56 -1.51 -0.17; Zn 63: -0.27 -1.05 -2.12; O 112: 1.67 1.74 -0.30; In 44: -2.07 1.31 -1.02; In 0: 2.79 0.14 0.54; O 87: 1.71 0.28 2.30; In 34: 0.47 -2.82 0.91; O 132: -1.31 0.52 -2.90; O 92: 1.52 -0.55 -3.00; In 52: 0.61 2.06 2.70; O 141: -2.84 1.85 0.80; O 94: -1.22 1.03 3.15; In 27: 2.52 1.31 -2.24; O 159: -3.60 -0.82 0.22; O 86: -1.36 3.32 -1.06; In 36: -3.10 0.27 2.11; O 95: 0.74 -2.34 2.90; O 111: -2.28 -1.57 2.71; In 25: 2.79 -2.02 -1.80; In 6: -0.62 -0.95 3.76", "atoms": [{"line": "O 1s of atom 105", "is": "a hydroxyl's O", "neighbours_(and_how_many_O_each_metal_has)": "Zn at 2.01 Å (4 O), In at 2.17 Å (5 O); H at 0.968 Å", "from_the_defect_Å": 0.97, "in_the_perfect_film": "Zn at 1.92 Å (4 O), In at 2.12 Å (5 O), In at 2.20 Å (6 O)", "moved_from_there_Å": 1.14, "initial-state_shift_in_r²SCAN_eV": 0.38, "of_which_the_change_from_the_perfect_film_eV": 1.06, "shift_with_the_hole_eV": {"r²SCAN": 1.24, "LAK": 1.38, "HSE06": 1.25}}, {"line": "In 3d of atom 34", "is": "the most changed metal within 4 Å", "neighbours": "O at 2.02, 2.07, 2.09 and 2.13 Å; nearest metal In at 3.20 Å", "from_the_defect_Å": 3.0, "in_the_perfect_film": "O at 2.04, 2.09, 2.12, 2.17 and 2.22 Å; nearest metal Zn at 3.25 Å", "moved_from_there_Å": 0.17, "initial-state_shift_in_r²SCAN_eV": 0.41, "of_which_the_change_from_the_perfect_film_eV": 0.77, "shift_with_the_hole_eV": {"r²SCAN": 0.39, "LAK": 0.35, "HSE06": 0.45}}], "other_atoms_within_4_Å": {"columns": "the atom (and its neighbours), its distance from the defect in Å, its initial-state shift in r²SCAN, and the change in that from the perfect film, in eV", "rows": ["O 134 (In3) 2.17 0.06 0.52", "Zn 63 (4 O) 2.38 0.15 0.23", "O 112 (In3) 2.43 -0.22 0.07", "In 44 (5 O, was 4 O) 2.65 -0.24 -0.57", "In 0 (5 O) 2.85 -0.06 0.26", "O 87 (In3) 2.88 0.06 0.09", "O 132 (InZn3) 3.23 0.10 -0.38", "O 92 (In3Zn2) 3.41 0.09 -0.03", "In 52 (5 O) 3.45 -0.04 0.03", "O 141 (In3) 3.48 -0.72 -0.32", "O 94 (In4) 3.53 -0.16 -0.01", "In 27 (6 O) 3.62 -0.13 0.00", "O 159 (In3) 3.70 -0.40 0.13", "O 86 (In3) 3.74 0.01 -0.03", "In 36 (6 O) 3.76 -0.44 -0.04", "O 95 (In4) 3.80 -0.09 0.11", "O 111 (In3, was In4) 3.87 -0.42 -0.12", "In 25 (6 O) 3.88 -0.64 0.02", "In 6 (5 O) 3.93 -0.14 -0.03"]}, "initial-state_shifts_in_r²SCAN_of_the_cell's_101_O_other_than_a_hydroxyl's": {"mean_change_from_the_perfect_film_of_the_11_within_4_Å_eV": 0.0, "greatest_eV": {"here": 0.75, "at_the_same_sites_in_the_perfect_film": 0.75}, "number_over_+0.8_eV": {"here": 0, "at_the_same_sites_in_the_perfect_film": 0}}, "rough_addition_to_the_shifts_beside_the_defect_if_it_were_alone,_with_no_background_or_free_carriers,_as_a_point_charge_in_the_film's_calculated_static_permittivity_eV": 0.16, "mean_seconds_for_one_hole_on_16_vCPUs,_with_the_last_two_starting_from_r²SCAN's_orbitals": {"the start in PBEsol": 185, "r²SCAN": 290, "LAK": 416, "HSE06": 2041}, "run_times": ["r²SCAN ground state, with core levels and field gradients, in VASP, 2 runs (174 to 175 atoms): 502 to 604 s each on 16 vCPUs (AMD EPYC, Intel Xeon).", "single points with a core hole in r²SCAN, then LAK, then HSE06, in VASP, 2 runs (175 atoms): 2,816 to 3,054 s each on 16 vCPUs (AMD EPYC).", "LAK ground state, with core levels and field gradients, in VASP (175 atoms): 790 s on 16 vCPUs (Intel Xeon).", "HSE06 ground state, with core levels and field gradients, in VASP (175 atoms): 3,318 s on 16 vCPUs (AMD EPYC)."]}